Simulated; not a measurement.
{"formula": "Ca3Zn3Te2O12", "space_group": "Ia-3d", "property": "orbital make-up of the electronic states", "method": {"name": "r²SCAN, with Löwdin's projections of the states", "program": "our DFT code", "known_error": "In our tests on 61 crystals, our DFT code and VASP agreed within 0.05 eV on a centre and 1 point on a share nine times in ten, but another choice of orbitals often changes a share by 10 to 60% of itself, and typically moves a centre by 0.1 eV, or by 0.3 for an early metal's d and 0.7 for a metal's p."}, "notes": ["Our DFT code projects the states on free atoms' orbitals, made orthogonal by Löwdin's method, and our own script averages over energy, so counts and shares are approximate.", "A shell's centre is the mean energy of the middle 80% of its filled states, over all its element's atoms, and its marks are the means around their 10% and 90% points. Its count includes its share of the bonds, so a formally empty shell has one too.", "What a shell has below the lowest energy that is counted, as in the 2s bands of N, O and F, is left out, so its count can be short.", "In our tests against measurement (in arXiv:1505.05245 and arXiv:2007.11150), r²SCAN put the d states of Zn and Cd 1.6 to 3.2 eV too high.", "Energies are from the valence-band top, and states are counted down to −12 eV, or −17 for Zn 3d and Te 5s. A shell may have gaps between its marks, so its centre is a mean and needn't be a level. Weight in a distant band can pull a mark far out, and the centre too.", "The shares of the highest filled and the lowest empty state are means over any states that are degenerate with them. Those within 0.3 eV can differ, since a flatter band nearby can outweigh that state.", "The empty d shell of Ca is projected on for the shares, and not for the counts.", "The d shell of Ca is wide enough to take in part of the neighbours' states, so its weight in the filled states can be too high.", "These states are calculated without spin–orbit coupling, which would split Te 5p.", "The remaining notes are on the crystal's structure and ground state.", "The gap in r²SCAN is typically 20 to 30% too narrow, by our tests."], "caution": "Some of these results are doubtful; see the notes after them.", "values": {"filled_shells": {"Zn 3d": {"electrons_per_atom": 9.9, "centre_eV": -3.95, "lower_mark_eV": -5.1, "upper_mark_eV": -1.5}, "Te 5s": {"electrons_per_atom": 0.7, "centre_eV": -9.31, "lower_mark_eV": -9.5, "upper_mark_eV": -7.1}, "Te 5p": {"electrons_per_atom": 1.2, "centre_eV": -5.21, "lower_mark_eV": -6.2, "upper_mark_eV": -2.8}, "O 2p": {"electrons_per_atom": 5.2, "centre_eV": -2.18, "lower_mark_eV": -5.5, "upper_mark_eV": -0.3}}, "shares_within_0.3_eV_of_the_valence_band_top_percent": {"O 2p": 86, "Zn 3d": 11, "Ca 3d": 1, "the rest": 2}, "shares_within_0.3_eV_of_the_conduction_band_bottom_percent": {"O 2p": 27, "Te 5s": 18, "Ca 3d": 1, "the rest": 55}, "shares_of_the_highest_filled_state_percent": {"O 2p": 87, "Zn 3d": 11, "Ca 3d": 1, "the rest": 1}, "shares_of_the_lowest_empty_state_percent": {"O 2p": 23, "Te 5s": 17, "the rest": 60}}, "structure": {"cell": {"a": 12.575}, "sites": [["Ca", "24c", 0.125, 0, 0.25], ["Zn", "24d", 0.375, 0, 0.25], ["Te", "16a", 0, 0, 0], ["O", "96h", 0.0268, 0.0499, 0.6429]], "relaxed_in": "r²SCAN", "starting_structure": "a measured one from the Crystallography Open Database"}, "ground_state": {"method": "r²SCAN", "program": "our DFT code", "energy_above_hull_meV_per_atom": 0, "magnetic_order": "none"}, "notes_on_the_results": {"notes": ["The rest of the states lies in shells that aren't named, such as most elements' outer s, or in no orbital, as between the atoms. At the conduction-band bottom it is so large that the named shells are a poor description. Most metals' empty p shells aren't projected on, so their neighbours' counts and shares take in part of that weight."]}, "run_times": {"this_property": ["Our DFT code, r²SCAN single point with density of states, 2 runs (80 atoms, 3×3×3 k-mesh, 7×7×7 k-mesh for the density of states): 2.2 to 2.4 min each on 16 vCPUs (AMD EPYC).", "Of these, the runs added for the analysis of the shells (methods run: r²SCAN) used 35 vCPU-minutes.", "Of these, the runs added for the analysis of the band edges (methods run: r²SCAN) used 39 vCPU-minutes.", "A calculation may also rest on runs that weren't added for it."]}}